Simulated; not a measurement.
{"series": "Capture at the levels of B_Ge–v_Ge in germanium", "what_changes": "the charge", "about": "These values are gathered from the members' own records, and the series may have further members that aren't given here. A pair of members is compared in the methods that have both. The methods disagree on it if two put it in opposite orders, each by more than any stated margin, and it's otherwise too close to tell if one is within that margin. Signs are counted likewise. A percentage is null where the mean size is within the margin. Agreement between methods doesn't show that they're right.", "quantities": [{"quantity": "the level above the valence band, in eV", "methods_and_checks": ["DFT, in supercells of 120 to 224 sites, with the screened hybrid HSE06, r²SCAN with 1/ε∞ of exact exchange (DD-r²SCAN), the middle-range hybrid HISS and plain r²SCAN. Each has its own band edges and its own curves, along the line between the two charges' minima. A small v is a vacancy. HSE06's levels passed their lab check, missing 55 measured ones, mostly in Si, Ge and GaN, by 0.13 eV on average (10% of the gap), while HISS's and r²SCAN's failed it. HSE06's differences within a host missed by 0.14 eV, nearly their own mean size, its only three in oxides were about 0.4 eV too shallow, and no gate oxide or silicon nitride was checked."], "members": [{"member": "(0/-1)", "note": "Its own record has further notes.", "HSE06": 0.15, "HISS": 0.38}, {"member": "(-1/-2)", "note": "Its own record has further notes.", "HSE06": 0.42, "DD-r²SCAN": 0.37, "HISS": 0.55}, {"member": "(-2/-3)", "note": "Its own record has further notes. It's outside the gap in r²SCAN.", "HSE06": 0.61, "DD-r²SCAN": 0.59, "HISS": 0.83, "r²SCAN": 0.49}], "agreement": {"margin": 0.03, "all methods": {"on_each_member's_sign": {"disagree": 0}, "on_each_pair's_order": {"disagree": 0}}, "HISS against HSE06": {"on_each_member's_sign": {"disagree": 0}, "on_each_pair's_order": {"disagree": 0}, "mean_difference": 0.193, "mean_absolute_difference_as_percent_of_the_mean_size": 49.2, "mean_absolute_difference_in_changes_between_members_as_percent_of_their_mean_size": 21.7}, "DD-r²SCAN against HSE06": {"on_each_member's_sign": {"disagree": 0}, "on_each_pair's_order": {"disagree": 0}, "mean_difference": -0.035, "mean_absolute_difference_as_percent_of_the_mean_size": 6.8, "mean_absolute_difference_in_changes_between_members_as_percent_of_their_mean_size": 15.8}}}, {"quantity": "the mean of the two charges' relaxation energies, in eV", "methods_and_checks": ["DFT, in supercells of 120 to 224 sites, with the screened hybrid HSE06, r²SCAN with 1/ε∞ of exact exchange (DD-r²SCAN), the middle-range hybrid HISS and plain r²SCAN. Each has its own band edges and its own curves, along the line between the two charges' minima. A small v is a vacancy. These missed their lab check: 20 in HSE06, mostly in GaN, were too large by 0.17 eV on average (53% of their mean), as an offset and not a factor, though changes within a host were good to 28%."], "members": [{"member": "(0/-1)", "note": "Its own record has further notes."}, {"member": "(-1/-2)", "note": "Its own record has further notes."}, {"member": "(-2/-3)", "note": "Its own record has further notes."}]}, {"quantity": "the classical barrier to capturing an electron, in eV, where the level is in the gap and the curves give one under 2.5", "methods_and_checks": ["DFT, in supercells of 120 to 224 sites, with the screened hybrid HSE06, r²SCAN with 1/ε∞ of exact exchange (DD-r²SCAN), the middle-range hybrid HISS and plain r²SCAN. Each has its own band edges and its own curves, along the line between the two charges' minima. A small v is a vacancy. These missed their lab check: half of 16 in HSE06 were 0.12 to 2.3 eV where the measured activation energy is under 0.09, so a high one doesn't show that the real capture is slow."], "members": [{"member": "(0/-1)", "note": "Its own record has further notes. HSE06's is not found, as the level stops moving."}, {"member": "(-1/-2)", "note": "Its own record has further notes. HSE06's and HISS's rest on an extended curve."}, {"member": "(-2/-3)", "note": "Its own record has further notes.", "DD-r²SCAN": 0.01, "HISS": 0.01}]}, {"quantity": "the classical barrier to capturing a hole, in eV, where the level is in the gap and the curves give one under 2.5"}]}